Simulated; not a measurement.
{"subject": "A step of wet etching: the Sn–O bond of Sn(OH)₃–OZn(OH)(H₂O)₂, attacked in water by water, with 3 further water molecules", "context": "The cluster is a free molecule that stands for one site of an oxide of In, Ga, Zn or Sn, such as IGZO or ITO, with no lattice to hold it. A metal starts with at most four neighbours here, fewer than it has in many solids, and so may react far more easily than its film. Its levels include its uptake of water, which is taken to be fast, so they aren't like for like with a nonmetal's. It can take up only the case's own few waters, which it shares with any second metal, so it may still have too few. The etchant is met in rinses and every aqueous bath. Clusters and etchants are crossed systematically, so this needn't be a workable etch, and one step's rate isn't a film's etch rate.", "cluster_smiles": "[OH][Zn](<-[OH2])(<-[OH2])[O:2][Sn:1]([OH])([OH])[OH]", "etchant_smiles": "[OH2:3]", "numbered_atoms": "1 is the centre, 2 leaves it, and 3 or an atom like it attacks. Protons on N, O, S and halogens are free to move, so the names are of the starting forms.", "total_charge": 0, "method": {"search": "A learned potential (OrbMol-v2), with a correction for the solvent that we fitted to DFT, searched at random for the complexes, intermediates and saddles, with protons passing directly or by way of the other molecules. It kept only paths on which the named etchant breaks the named bond, though a water may bind the centre too, and which leave the cluster's other bonds whole. So an attack by another of the molecules, on another bond or on a capping group may be faster. It also left out structures with a further bridge to a metal, which can be much lower. Most of that search ran on a quicker network that we taught to copy the potential, which then refined the lowest. A second search tried more of the waters on each metal, and other ways of sharing them and their protons, at the minima and saddles of the likelier paths, and a third did so again at those that then seemed to decide the barrier. DFT converged those that seemed clearly lower, and ωB97M-V chose among them. B3LYP-D4 binds each of a metal's ligands about 10 kJ/mol more weakly than ωB97M-V. That, and its liking for H₃O⁺, were then allowed for in choosing those forms, the paths and the side wells. All structures are closed shells, so no path by way of radicals, or of the solid's own electrons and holes, was searched.", "structures_and_vibrations": "B3LYP-D4 in PySCF, in a C-PCM continuum of water with SMD's radii (but at least 2 Å for metals), then converged the lowest candidates, followed each saddle downhill to both its ends by relaxations in short steps, and gave the vibrations, by differences of its forces. Its basis is def2-SVP on H to F, and def2-TZVP on heavier atoms without the main groups' f functions, with diffuse functions on N, chalcogens and halogens. Every structure, vibration and energy here is from DFT or beyond. ", "energies": "Final energies are single points by PySCF, in the def2-TZVPD basis with density fitting, in SMD's continuum of water at 25 °C, with SMD18's radii for Br and I and at least 2 Å for each metal. Elements past Kr have def2's scalar-relativistic core potentials, and there is no other relativity, no spin–orbit coupling and no counterpoise correction. The second continuum is C-PCM, with 1.2 times the van der Waals radii (1.32 Å for H, and at least 2.4 Å for metals) and no surface tensions. The values in a vacuum are on the same structures. There most ions with two or more negative charges don't bind their last electrons, which only the basis holds in. CCSD(T) is a composite estimate of its basis limit in a vacuum, with ωB97M-V's solvation energy added: Hartree–Fock in quadruple zeta, MP2's correlation extrapolated from triple and quadruple zeta (both by PySCF), and Psi4's DLPNO-CCSD(T) less its local MP2 in triple zeta, with its normal cut-offs, but for a tight one on pairs and looser ones on triples. The bases are jun-cc-pV(n+d)Z for H, B to F and Al to Cl, cc-pwCVnZ for the d block, and aug-cc-pwCVnZ less its highest diffuse shell for the heavier p block, with core potentials from Cu on. The d block's outer cores and the heavier p block's d shells are correlated, and other cores are frozen. On 14 small reactions of ours, the local approximation was 0.014 eV (0.6% of their mean size) from canonical CCSD(T) on average, and at most 0.04 eV (3%), and bound every complex a little too weakly.", "charges_and_bond_orders": "Charges, Wiberg's bond orders (both in intrinsic atomic orbitals) and frontier levels are ωB97M-V's in SMD. Atoms are numbered by their lines in that point's own structure, and angles are in degrees.", "free_energies": "A free energy adds to each method's energy the zero-point and thermal terms of a rigid rotor and harmonic oscillator, with Grimme's free-rotor entropy for soft modes, at 1 mol/L. Each state is the lowest arrangement that was found for it, with no symmetry number or entropy of conformers, so values are for one bond. Changes of conformer and of hydrogen bonds, the moves of protons away from an intermediate's centre or within the reactants' and products' complexes, and a metal's uptake of water are all taken to be fast.", "barriers_and_rates": "The barrier is the largest rise in free energy along the path, from the separate reactants, their complex, or any intermediate that is reached before that rise's top. B3LYP-D4, with estimated thermal terms, judges which minima off the path are so reached. But where such a minimum seemed deep enough to raise the barrier, and its way in lay within about 30 kJ/mol of that top, ωB97M-V at 25 °C settles it for all methods. Every method's barrier is along the path that is lowest by ωB97M-V, which needn't be its own lowest. Rates are Eyring's, with no tunnelling or recrossing. The continuum is that of pure water at 25 °C at every temperature, which is a rough stand-in for a hot or concentrated bath, and its own entropy is counted in the energy. Bringing molecules together costs a gas's entropy here, so a barrier from the separate reactants probably grows too fast with temperature, by roughly 15 kJ/mol in 100 K, and these rates give no reliable activation energy."}, "known_errors": "These calculations missed their check against measurements, in every method. On 31 measured rates of molecules in water, ωB97M-V's barriers are 13 kJ/mol (17%) off on average, which is over a hundredfold in rate. It orders 49 of 53 clearly different pairs of molecules' rates rightly, but its differences are about as far off as the measured ones are large. Against 19 etch rates of Si, Ge and their compounds, each taken as one site's barrier, it's 27 kJ/mol (30%) off, and orders only 16 of 21 clear pairs rightly, so it doesn't predict selectivities. Its 22 activation energies are 30 kJ/mol (51%) too low on average. No molecule tested an oxidation, fluoride's attack on Si, or any bond of Si or Ge but Si–O, and nothing tested HfO₂, ZrO₂, a low-k film or any III–V compound but AlN. For metals, ωB97M-V's barriers are 15 kJ/mol (29%) too low on average for eight exchanges on dissolved Al and Ga. Against nine etch rates of metals' oxides they are 44 (54%) too low, and order only 8 of 14 clear pairs rightly. In our own tests, three new searches in place of the one, with an earlier and less thorough way of following them up, moved 102 barriers by 4 kJ/mol (6%) on average, 13 of them by over 10, and by at most 26. Converging and vibrating the structures again in a triple-zeta basis on every atom moved 21 smaller cases' barriers by 1.2 kJ/mol (1.4%) on average, and by at most 4. The forces leave out the grid's response. Adding it, on a finer grid, moved 34 structures' free energies by 0.3 kJ/mol on average (0.4% of a typical barrier), and by at most 3.", "separate_reactants": {"about": "The zero of every level is the cluster alone at 1 mol/L, and the etchant together with its waters at 13.8 mol/L, which is pure water's 55.3 shared among such clusters, each in the continuum. Its metal has taken up no more water there, so the other levels include any that it then binds.", "cluster": {"centre": "Sn6", "centre's_charge": 1.97, "centre's_neighbours": [{"atoms": "Sn6–O5", "group": "O(Zn), which leaves", "length_ang": 1.933, "bond_order": 0.9, "charge": -1.22, "hydrogen_bonds_accepted": 0}, {"atoms": "Sn6–O7", "group": "OH", "length_ang": 1.982, "bond_order": 0.71, "charge": -0.91, "hydrogen_bonds_accepted": 0, "angle_from_the_leaving_atom": 121}, {"atoms": "Sn6–O8", "group": "OH", "length_ang": 2.014, "bond_order": 0.61, "charge": -0.91, "hydrogen_bonds_accepted": 1, "angle_from_the_leaving_atom": 104}, {"atoms": "Sn6–O9", "group": "OH", "length_ang": 2.008, "bond_order": 0.62, "charge": -0.9, "hydrogen_bonds_accepted": 1, "angle_from_the_leaving_atom": 104}], "highest_filled_eV": -10.259, "lowest_empty_eV": -0.176}, "etchant_with_its_waters": {"molecules": "4 H₂O", "highest_filled_eV": -11.552}}, "mechanism": "hydrolysis, in which the metal's uptake of water isn't counted as a step of its own", "lowest_path_found": [{"point": "the reactants' complex", "molecules": "SnZnH₁₄O₁₀ + H₂O", "free_energy_at_25_C_kJ_per_mol": {"ωB97M-V": -104.7, "PBE0-D3(BJ)": -92.0, "r²SCAN-D4": -114.2, "LC-ωPBE-D3(BJ)": -100.7, "ωB97M-V in C-PCM": -112.6}, "energy_without_thermal_terms_by_ωB97M-V_kJ_per_mol": -160.6, "centre": "Sn6", "centre's_charge": 1.92, "centre's_neighbours": [{"atoms": "Sn6–O5", "group": "OH(Zn), which leaves", "length_ang": 2.153, "bond_order": 0.41, "charge": -1.0, "hydrogen_bonds_accepted": 0}, {"atoms": "Sn6–O7", "group": "OH", "length_ang": 2.06, "bond_order": 0.55, "charge": -0.99, "hydrogen_bonds_accepted": 0, "angle_from_the_leaving_atom": 89}, {"atoms": "Sn6–O8", "group": "OH", "length_ang": 2.09, "bond_order": 0.49, "charge": -0.93, "hydrogen_bonds_accepted": 1, "angle_from_the_leaving_atom": 88}, {"atoms": "Sn6–O9", "group": "OH", "length_ang": 2.06, "bond_order": 0.55, "charge": -0.99, "hydrogen_bonds_accepted": 0, "angle_from_the_leaving_atom": 175}, {"atoms": "Sn6–O10", "group": "OH", "length_ang": 2.09, "bond_order": 0.48, "charge": -0.92, "hydrogen_bonds_accepted": 1, "angle_from_the_leaving_atom": 83}, {"atoms": "Sn6–O11", "group": "OH", "length_ang": 2.104, "bond_order": 0.47, "charge": -0.91, "hydrogen_bonds_accepted": 1, "angle_from_the_leaving_atom": 92}]}, {"point": "saddle 1", "what": "Between the two ends of its descents, Sn6–O5 breaks.", "unstable_mode_per_cm": "72i", "that_mode_mostly_changes": ["O5–Sn6"], "free_energy_at_25_C_kJ_per_mol": {"ωB97M-V": -50.0, "PBE0-D3(BJ)": -49.9, "r²SCAN-D4": -60.6, "LC-ωPBE-D3(BJ)": -52.9, "ωB97M-V in C-PCM": -59.6}, "energy_without_thermal_terms_by_ωB97M-V_kJ_per_mol": -108.0, "centre": "Sn6", "centre's_charge": 1.96, "centre's_neighbours": [{"atoms": "Sn6–O5", "group": "OH₂(Zn), which leaves", "length_ang": 3.256, "bond_order": 0.04, "charge": -0.85, "hydrogen_bonds_accepted": 0}, {"atoms": "Sn6–O7", "group": "OH", "length_ang": 2.048, "bond_order": 0.55, "charge": -0.89, "hydrogen_bonds_accepted": 1, "angle_from_the_leaving_atom": 72}, {"atoms": "Sn6–O8", "group": "OH", "length_ang": 2.041, "bond_order": 0.57, "charge": -0.9, "hydrogen_bonds_accepted": 1, "angle_from_the_leaving_atom": 76}, {"atoms": "Sn6–O9", "group": "OH", "length_ang": 2.012, "bond_order": 0.63, "charge": -0.96, "hydrogen_bonds_accepted": 0, "angle_from_the_leaving_atom": 177}, {"atoms": "Sn6–O10", "group": "OH", "length_ang": 2.05, "bond_order": 0.56, "charge": -0.91, "hydrogen_bonds_accepted": 1, "angle_from_the_leaving_atom": 77}, {"atoms": "Sn6–O11", "group": "OH", "length_ang": 2.058, "bond_order": 0.54, "charge": -0.89, "hydrogen_bonds_accepted": 1, "angle_from_the_leaving_atom": 86}]}, {"point": "the products' complex", "molecules": "SnH₇O₆⁻ + ZnH₇O₄⁺ + H₂O", "free_energy_at_25_C_kJ_per_mol": {"ωB97M-V": -72.8, "PBE0-D3(BJ)": -68.9, "r²SCAN-D4": -83.9, "LC-ωPBE-D3(BJ)": -74.6, "ωB97M-V in C-PCM": -83.8}, "energy_without_thermal_terms_by_ωB97M-V_kJ_per_mol": -123.5, "centre": "Sn6", "centre's_charge": 1.94, "centre's_neighbours": [{"atoms": "Sn6–O5", "group": "OH₂(Zn), which leaves", "length_ang": 4.074, "bond_order": 0, "charge": -0.86, "hydrogen_bonds_accepted": 0}, {"atoms": "Sn6–O7", "group": "OH", "length_ang": 2.044, "bond_order": 0.58, "charge": -0.97, "hydrogen_bonds_accepted": 0}, {"atoms": "Sn6–O8", "group": "OH", "length_ang": 2.073, "bond_order": 0.53, "charge": -0.92, "hydrogen_bonds_accepted": 1}, {"atoms": "Sn6–O9", "group": "OH", "length_ang": 2.067, "bond_order": 0.51, "charge": -0.9, "hydrogen_bonds_accepted": 1}, {"atoms": "Sn6–O10", "group": "OH₂", "length_ang": 2.303, "bond_order": 0.27, "charge": -0.73, "hydrogen_bonds_accepted": 0}, {"atoms": "Sn6–O11", "group": "OH", "length_ang": 2.06, "bond_order": 0.52, "charge": -0.89, "hydrogen_bonds_accepted": 1}, {"atoms": "Sn6–O12", "group": "OH", "length_ang": 2.063, "bond_order": 0.52, "charge": -0.89, "hydrogen_bonds_accepted": 1}]}], "barrier": {"at_25_C_kJ_per_mol": {"ωB97M-V": 54.7, "PBE0-D3(BJ)": 42.1, "r²SCAN-D4": 53.6, "LC-ωPBE-D3(BJ)": 47.7, "ωB97M-V in C-PCM": 53.0}, "range_over_the_methods_kJ_per_mol": 12.6, "that_range_as_percent_of_ωB97M-V's_barrier": 23, "by_ωB97M-V_it_runs": "from the reactants' complex to saddle 1", "its_parts_by_ωB97M-V_kJ_per_mol": {"energy_in_a_vacuum": -36.6, "the_continuum": 89.2, "zero_point_energy": 0.2, "thermal_enthalpy": -2.2, "minus_T_times_entropy": 4.0}, "the_same_rise_by_the_structures'_B3LYP-D4_kJ_per_mol": 40.3}, "rates": [{"celsius": 25, "barrier_by_ωB97M-V_kJ_per_mol": 54.7, "log10_of_the_rate_per_second_in_pure_water": {"ωB97M-V": 3.2, "PBE0-D3(BJ)": 5.4, "r²SCAN-D4": 3.4, "LC-ωPBE-D3(BJ)": 4.4, "ωB97M-V in C-PCM": 3.5}}, {"celsius": 80, "barrier_by_ωB97M-V_kJ_per_mol": 56.0, "log10_of_the_rate_per_second_in_pure_water": {"ωB97M-V": 4.6, "PBE0-D3(BJ)": 6.4, "r²SCAN-D4": 4.7, "LC-ωPBE-D3(BJ)": 5.6, "ωB97M-V in C-PCM": 4.8}}, {"celsius": 160, "barrier_by_ωB97M-V_kJ_per_mol": 58.3, "log10_of_the_rate_per_second_in_pure_water": {"ωB97M-V": 5.9, "PBE0-D3(BJ)": 7.4, "r²SCAN-D4": 6.1, "LC-ωPBE-D3(BJ)": 6.8, "ωB97M-V in C-PCM": 6.1}}], "net_reaction": {"about": "That bond's reaction with the neutral reagent, between separate molecules in the continuum with no explicit water, each at 1 mol/L but for water, which is pure. Against eight measured equilibria, ωB97M-V's net reactions are 28 kJ/mol (109%) too favourable for the four in which HF replaces a borate's OH, and 6 (47%) off on average for the rest.", "smiles": "O + [OH][Zn](<-[OH2])(<-[OH2])[O][Sn]([OH])([OH])[OH] >> [OH][Sn]([OH])([OH])[OH] + [OH][Zn]([OH])(<-[OH2])<-[OH2]", "free_energy_at_25_C_kJ_per_mol": {"ωB97M-V": -2.0, "PBE0-D3(BJ)": 2.0, "r²SCAN-D4": 3.6, "LC-ωPBE-D3(BJ)": -1.9, "CCSD(T)": -0.9, "ωB97M-V in C-PCM": 9.4}, "energy_without_thermal_terms_by_ωB97M-V_kJ_per_mol": 42.7}, "starts_in_the_search": 12238, "series": ["Sn(OH)₃ bound to a metal through O, in which what changes is the group that leaves", "Sn(OH)₃–OZn(OH)(H₂O)₂ with each etchant"], "structures_ang": {"the separate cluster": ["O 1.098 -1.063 3.352", "Zn 0.649 -0.524 1.598", "O 0.234 1.559 1.479", "O -1.304 -1.234 1.210", "O 1.498 -0.805 -0.123", "Sn 0.524 -0.113 -1.642", "O 1.264 -0.214 -3.478", "O -1.283 -0.991 -1.502", "O 0.291 1.840 -1.240", "H 2.000 -0.791 3.575", "H 0.158 1.841 0.530", "H -0.598 1.819 1.905", "H -2.008 -0.744 1.663", "H -1.501 -1.165 0.239", "H 1.357 -1.136 -3.773", "H -1.971 -0.546 -2.026", "H -0.407 2.266 -1.766"], "the reactants' complex": ["O 0.548 -2.781 -2.502", "Zn 0.201 -1.157 -1.260", "O -0.301 0.589 -2.220", "O -1.800 -1.820 -1.099", "O 0.204 -0.839 0.706", "Sn -0.894 0.767 1.629", "O -0.944 -0.315 3.380", "O 0.949 1.642 2.087", "O -2.047 2.170 2.602", "O -2.529 -0.234 0.797", "O -0.822 1.925 -0.126", "O 2.278 -0.774 -1.365", "O 2.807 1.269 0.236", "H 1.449 -3.144 -2.496", "H -0.538 1.202 -1.422", "H -1.110 0.512 -2.750", "H -2.328 -1.686 -1.901", "H -2.191 -1.200 -0.389", "H -0.511 -1.171 3.248", "H 1.234 1.375 2.974", "H -2.182 2.936 2.025", "H -0.049 -3.539 -2.385", "H 1.112 -0.811 1.041", "H -0.182 2.646 -0.022", "H 3.659 1.194 0.690", "H 2.512 0.001 -0.771", "H 2.592 -0.537 -2.252", "H 2.124 1.393 0.965", "H -3.241 0.387 0.582"], "saddle 1": ["O -1.559 -1.923 -1.102", "Zn -0.168 -0.976 -2.261", "O 0.292 -1.790 -3.907", "O -0.855 0.926 -2.500", "O 1.095 -0.557 -0.775", "Sn -0.799 0.863 1.461", "O -0.770 2.078 -0.187", "O -0.292 -0.917 2.320", "O -1.923 1.844 2.812", "O 1.071 1.566 1.920", "O -2.369 -0.133 0.578", "O 2.518 1.652 -0.333", "O 1.702 -2.252 1.168", "H -1.937 -1.255 -0.433", "H 0.609 -2.694 -3.766", "H 2.083 1.686 0.564", "H -0.861 1.406 -1.603", "H -1.751 0.999 -2.864", "H 0.009 2.657 -0.182", "H -1.052 -1.522 2.313", "H -1.380 2.451 3.339", "H -2.312 -2.298 -1.584", "H 1.416 -1.231 -0.115", "H -2.932 0.483 0.083", "H 0.998 -1.787 1.702", "H 1.688 0.241 -0.726", "H 3.462 1.513 -0.160", "H 2.538 -2.061 1.620", "H 1.482 1.031 2.618"], "the products' complex": ["O 4.156 -2.140 2.438", "Zn 2.688 -1.286 1.598", "O 2.470 -1.493 -0.410", "O 0.900 -1.962 2.275", "O 2.456 0.720 1.793", "Sn -1.096 0.501 -0.190", "O -2.867 0.817 0.780", "O -1.291 2.168 -1.407", "O 0.086 1.456 1.212", "O -2.354 -0.551 -1.807", "O 0.533 -0.091 -1.303", "O -0.991 -1.376 0.659", "O -3.152 1.579 -3.204", "H 4.993 -1.749 2.149", "H 1.686 -0.943 -0.780", "H 2.336 -2.406 -0.708", "H 0.667 -1.639 3.159", "H 0.120 -1.711 1.657", "H 3.070 1.255 1.266", "H -1.408 2.966 -0.868", "H -2.459 1.980 -2.606", "H -2.729 0.112 -2.455", "H -3.291 1.623 0.446", "H 0.854 0.635 -1.860", "H -0.414 1.650 2.020", "H 1.508 1.030 1.546", "H -1.847 -1.632 1.036", "H -2.798 1.660 -4.103", "H -1.827 -1.174 -2.334"]}, "run_times": ["search by a learned potential (OrbMol-v2) plus a model of solvation (29 atoms): 770 s on 32 vCPUs (Intel Xeon).", "convergence of saddles, with the descents to their ends, by B3LYP-D4 in C-PCM water, in PySCF (29 atoms): 821 s on 16 vCPUs (Intel Xeon).", "relaxation of the lowest candidates by B3LYP-D4 in C-PCM water, in PySCF, 3 runs (29 atoms): 228 to 711 s each on 16 vCPUs (AMD EPYC).", "search by a learned potential (OrbMol-v2) plus a model of solvation, 6 runs (11 to 29 atoms): 84 to 745 s each on 16 vCPUs (AMD EPYC, Intel Xeon).", "vibrations by B3LYP-D4 in C-PCM water, in PySCF, 3 runs (29 atoms): 832 to 1,503 s each on 32 vCPUs (AMD EPYC).", "def2-TZVPD single points in PySCF, in four functionals in SMD water, and in ωB97M-V also in C-PCM and a vacuum, 4 runs (29 atoms): 873 to 1,082 s each on 8 vCPUs (AMD EPYC, Intel Xeon).", "relaxation of the lowest candidates by B3LYP-D4 in C-PCM water, in PySCF (17 atoms): 304 s on 8 vCPUs (AMD EPYC).", "vibrations by B3LYP-D4 in C-PCM water, in PySCF (17 atoms): 449 s on 16 vCPUs (AMD EPYC).", "relaxation of the lowest candidates by B3LYP-D4 in C-PCM water, in PySCF, 4 runs (3 to 12 atoms): 17 to 191 s each on 4 vCPUs (AMD EPYC).", "vibrations by B3LYP-D4 in C-PCM water, in PySCF, 4 runs (3 to 12 atoms): 7 to 235 s each on 4 vCPUs (AMD EPYC, Intel Xeon).", "search by a learned potential (OrbMol-v2) plus a model of solvation, 2 runs (3 to 9 atoms): 10 to 143 s each on 4 vCPUs (AMD EPYC).", "def2-TZVPD single points in PySCF, in four functionals in SMD water, and in ωB97M-V also in C-PCM and a vacuum, 5 runs (3 to 17 atoms): 18 to 752 s each on 4 vCPUs (AMD EPYC)."]}